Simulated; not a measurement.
{"formula": "Ca2RhSi", "space_group": "R3m", "property": "Bader charges", "method": {"name": "r²SCAN+rVV10, with Bader's analysis of the density", "program": "our DFT code", "known_error": "In our tests on over 100 crystals, our DFT code's and VASP's mean charges of an element differed by 0.01 e in the median, and by about 0.3 e at most, in perchlorates, where our DFT code's match a calculation with all the electrons."}, "notes": ["A Bader charge is not an oxidation state: in a salt it's usually smaller, and in an alloy it also counts how the atoms share the space.", "Our own script averages the atoms' charges, and gives any maximum of the density on a bond between two like atoms of a non-metal or metalloid to those atoms.", "Electrons between the atoms, as in an electride, count as an atom's unless the density has a maximum there."], "values": {"mean_charges_e": {"Ca": 1.03, "Rh": -1.92, "Si": -0.14}, "mean_basin_volumes_Å3": {"Ca": 26.9, "Rh": 33.7, "Si": 22.4}}, "structure": {"cell": {"a": 4.08, "c": 22.852}, "sites": [["Ca", "3a", 0, 0, 0], ["Ca", "3a", 0, 0, 0.173], ["Rh", "3a", 0, 0, 0.4196], ["Si", "3a", 0, 0, 0.7533]], "relaxed_in": "r²SCAN+rVV10", "starting_structure": "a calculated one from the Alexandria database"}, "ground_state": {"method": "r²SCAN+rVV10", "program": "our DFT code", "energy_above_hull_meV_per_atom": 75, "magnetic_order": "none"}, "run_times": {"this_property": ["Our DFT code, r²SCAN+rVV10 single point with Bader charges (4 atoms, 2,048 k-points): 31 s on 4 vCPUs (Intel Xeon)."]}}